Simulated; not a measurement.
{"film": "amorphous Ga–Zn oxide (Ga:Zn = 1:2)", "defect": "one added H", "method": "Plane-wave PAW DFT in VASP 6.6.1, with the potentials In_d, Ga_d_GW, Zn, O and H, at 450 eV, in a periodic amorphous cell of about 72 metal atoms, made self-consistent at the one k-point (¼, ¼, ¼). Each run begins with a rough one in PBEsol, which in a charged cell gives a BRMIX warning, as it starts from neutral atoms. Every run is a single point at a structure that r²SCAN relaxed in our DFT code, in a cell that a learned potential had quenched. A defect's structure is a minimum from a search about one site. It needn't be the lowest there, nor its charge the stable one. The cell has one defect for about 100 O, and a uniform background cancels any charge. Its O are matched to the perfect film's by the least movement, which also names any vacant site, and a distance from the defect is from the nearest of that site and its H. r²SCAN and LAK are meta-GGAs, and HSE06 is a screened hybrid. A quadrupole coupling, as NMR sees it, is C_Q = eQV_zz/h, where V_zz is the largest principal value in size of the electric field gradient at the nucleus, with the atoms at rest and no spin. η is that tensor's asymmetry, from 0 to 1, and near 1 the sign of C_Q means little. Q is 2.85783 for ²H, −25.58 for ¹⁷O, 772 for ¹¹⁵In, 107 for ⁷¹Ga and 122 for ⁶⁷Zn, in mb (Pyykkö, Mol. Phys. 116, 1328, 2018), the last good to 8%. The cores are frozen, so their polarisation is left out. The atoms described are any H, any hydroxyl's O, the nearest metal to any H on metal and, where electrons are trapped, the nearby metal or pair of metals whose spheres gain most s electrons in r²SCAN. Beside an H, those must also match the metals that hold the electrons in our DFT code. If that leaves no O or no metal, the most changed one is added, which is that within 4 Å whose 1s level the defect moves most, up or down. In, Ga and Zn count as bonded to O within 2.65, 2.35 and 2.5 Å, and to H within 2.45, 2.2 and 2.25, and H to O within 1.3.", "film's_making": "The film is modelled by 7 cubic, periodic and stoichiometric cells of 156 atoms, with no surface and no hydrogen of their own. A learned potential cooled each from a melt, at 30 K/ps from 1,900 to 700 K, at no pressure. Most compositions were cooled more slowly, but those like this one then tend to crystallise. 1 more of this film's cells was dropped for beginning to crystallise. r²SCAN relaxed the cells to zero pressure, though a cube keeps a shear stress of about 1 GPa, and aged them: it put a vacancy (neutral, and +2) or a proton at each O, or a hydride beside each metal atom, relaxed, undid that and relaxed again, and kept any form that was over 0.04 eV lower with no O–O or metal–metal bond. A wider search can still find lower ones. A sputtered or ALD film isn't made so, and its structure may differ.", "known_errors": "Against PySCF's r²SCAN with all electrons in 11 small molecules, the gradients at In, Ga and Zn were on average 10 to 12% too small with the usual potentials, and 2 to 4% with semicore ones, which free the next s and p shells. With either they were about 4% too small at O, and 3% too large at H. In four cells of amorphous InGaZnO₄, semicore potentials raised In's by 10%, Ga's by 9% and Zn's by 4%. No value here is corrected for that. In five defects' cells with the usual potentials, a cutoff of 600 eV or four k-points moved an element's in r²SCAN by under 1% on average. No larger cell was tried, and no second code has repeated a film.", "lab_check": "Against seven measured couplings of Zn, Ga and O in crystalline oxides and hydroxides, r²SCAN's median miss was 20%, which misses our bar of 15%, LAK's 20% and HSE06's 18%. r²SCAN's were 20 to 26% too small at three Ga, 43% at the one Zn, and up to 17% too large at three O. With semicore potentials, which we tried afterwards, its median miss was 18%. We found none at In or H, or in a film.", "series": "Quadrupole couplings: added H atoms in amorphous Ga–Zn oxide (Ga:Zn = 1:2)", "cell": {"name": "cell 7, site 140", "atoms_with_no_defect": "Ga24 Zn48 O84", "side_Å": 12.62, "film's_density_g/cm³": 5.14}, "charge": "+1", "hydrogen_is": "a hydroxyl", "atoms_within_4_Å_of_the_defect_or_described_below,_by_their_numbers_in_this_cell,_xyz_in_Å": "H 156: 0.00 0.00 0.00; O 89: 0.51 -0.84 0.11; O 82: -0.72 1.63 -0.46; Zn 45: 2.09 -0.14 1.08; Zn 38: -0.81 -1.79 1.33; Zn 25: 1.53 -1.03 -1.60; O 143: 1.39 1.59 1.39; Ga 9: -0.77 1.16 -2.22; O 131: -2.26 -1.59 0.09; O 120: -0.68 -0.35 2.67; O 140: 0.73 0.27 -2.69; Zn 26: -0.28 1.49 2.41; Zn 24: 1.02 2.67 -0.21; Ga 0: -3.13 -0.17 -0.57; O 115: 3.17 -0.64 -0.52; O 113: -2.36 0.16 -2.28; Zn 37: -2.21 2.64 0.28; O 98: 0.22 -3.62 0.89; O 79: 2.72 2.35 -1.04; O 83: -3.62 1.25 0.63; O 99: -1.72 2.81 2.18", "about_this_form": ["The film doesn't go back once this defect is undone, so its changes include a lasting rearrangement."], "nuclei": [{"nucleus": "²H of atom 156", "is": "a hydroxyl's H", "neighbours_(and_how_many_O_each_metal_has)": "nearest O at 0.985 and 1.84 Å; its O has Zn at 1.99 Å (4 O), Zn at 2.01 Å (4 O), Zn at 2.03 Å (5 O)", "C_Q_MHz": {"r²SCAN": 0.23, "LAK": 0.229, "HSE06": 0.232}, "η": {"r²SCAN": 0.03, "LAK": 0.03, "HSE06": 0.03}}, {"nucleus": "¹⁷O of atom 89", "is": "a hydroxyl's O", "neighbours_(and_how_many_O_each_metal_has)": "Zn at 1.99 Å (4 O), Zn at 2.01 Å (4 O), Zn at 2.03 Å (5 O); H at 0.985 Å", "from_the_defect_Å": 0.99, "in_the_perfect_film": "Zn at 1.93 Å (4 O), Zn at 1.97 Å (4 O), Zn at 2.02 Å (4 O), Ga at 2.07 Å (5 O)", "moved_from_there_Å": 1.22, "in_the_perfect_film_in_r²SCAN": {"C_Q_MHz": -1.38, "η": 0.37}, "C_Q_MHz": {"r²SCAN": -5.17, "LAK": -5.53, "HSE06": -5.23}, "η": {"r²SCAN": 0.29, "LAK": 0.25, "HSE06": 0.29}}, {"nucleus": "⁶⁷Zn of atom 25", "is": "the most changed metal within 4 Å", "neighbours": "O at 1.88, 1.95, 2.01 and 2.01 Å; nearest metal Zn at 2.89 Å", "from_the_defect_Å": 2.44, "in_the_perfect_film": "O at 1.89, 2.01, 2.02 and 2.02 Å; nearest metal Zn at 2.74 Å", "moved_from_there_Å": 0.51, "in_the_perfect_film_in_r²SCAN": {"C_Q_MHz": -19.3, "η": 0.68}, "C_Q_MHz": {"r²SCAN": 21.2, "LAK": 21.5, "HSE06": 21.6}, "η": {"r²SCAN": 0.75, "LAK": 0.74, "HSE06": 0.79}}], "other_atoms_within_4_Å": {"columns": "the atom (and its neighbours), its distance from the defect in Å, C_Q in MHz in the perfect film in r²SCAN, the same here in r²SCAN, LAK and HSE06, and η here in r²SCAN", "rows": ["O 82 (GaZn2) 1.84 2.39 2.23 -2.09 2.33 0.97", "Zn 45 (4 O) 2.36 20.8 32.8 33.3 33.0 0.17", "Zn 38 (5 O, was 4 O) 2.37 25.9 7.4 7.7 -7.6 0.87", "O 143 (Zn4) 2.53 1.87 -1.33 -1.32 -1.35 0.56", "Ga 9 (4 O) 2.62 8.9 9.7 9.8 10.5 0.47", "O 131 (GaZn2) 2.77 4.88 5.38 4.92 5.57 0.53", "O 120 (Zn3) 2.78 3.68 3.73 3.42 3.96 0.49", "O 140 (GaZn2) 2.80 5.05 5.02 4.66 5.23 0.65", "Zn 26 (4 O) 2.85 14.6 23.3 23.8 23.9 0.15", "Zn 24 (4 O) 2.87 27.1 26.9 27.4 27.2 0.15", "Ga 0 (4 O) 3.19 -17.7 -18.9 -19.0 -19.8 0.41", "O 115 (Zn4) 3.27 -2.35 -2.13 -2.02 -2.19 0.62", "O 113 (Ga3) 3.29 5.73 6.07 5.58 6.30 0.43", "Zn 37 (4 O) 3.45 14.5 -10.9 11.1 -11.3 0.98", "O 98 (GaZn3, was GaZn2) 3.73 5.12 -2.28 -2.22 -2.37 0.51", "O 79 (GaZn2) 3.74 4.91 5.12 4.69 5.34 0.34", "O 83 (GaZn3) 3.88 -3.54 -3.58 -3.43 -3.71 0.58", "O 99 (Zn4) 3.95 1.70 1.84 1.77 1.86 0.21"]}, "run_times": ["r²SCAN ground state, with core levels and field gradients, in VASP, 2 runs (156 to 157 atoms): 466 to 470 s each on 16 vCPUs (AMD EPYC, Intel Xeon).", "LAK ground state, with core levels and field gradients, in VASP (157 atoms): 431 s on 16 vCPUs (AMD EPYC).", "HSE06 ground state, with core levels and field gradients, in VASP (157 atoms): 2,963 s on 16 vCPUs (AMD EPYC)."]}